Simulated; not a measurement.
{"formula": "V3MoO6", "space_group": "R3", "property": "spontaneous polarisation and its reversal", "method": {"name": "r²SCAN+U (U = 1 eV on V and 2.7 eV on Mo), with a search for a non-polar structure from which the Berry phase could be followed, at 0 K", "program": "Our DFT code, with our own scripts for that search", "known_error": "The search can miss a real ferroelectric, as in our tests it did NaNO₂, which reverses by turning its groups."}, "notes": ["The remaining notes are on the crystal's structure and ground state.", "The gap in r²SCAN+U may be too narrow, but a U on Mo or W can also open a gap in a crystal that is really a metal.", "r²SCAN+U can choose the wrong magnetic order, or give one to a crystal that really has none.", "In r²SCAN+U, our DFT code puts Mo₂O₃, of which our lists have no measured sample, 0.2 eV per Mo below a mixture of Mo and MoO₂, while VASP, whose U acts on differently defined d orbitals, puts it 0.1 above. So the energy of a reaction in which trivalent Mo changes its valence is unsure by a few tenths of an eV per Mo, which can bear on the energy above the hull."], "values": {"spontaneous_polarisation_μC_per_cm2": null, "switching_barrier_upper_bound_meV_per_atom": null, "polar_well_depth_upper_bound_meV_per_atom": null, "ideal_switching_field_upper_bound_MV_per_cm": null}, "structure": {"cell": {"a": 5.098, "c": 14.123}, "sites": [["V", "3a", 0, 0, 0], ["V", "3a", 0, 0, 0.1992], ["V", "3a", 0, 0, 0.5005], ["Mo", "3a", 0, 0, 0.6973], ["O", "9b", 0.0048, 0.687, 0.5975], ["O", "9b", 0.0143, 0.3066, 0.1011]], "relaxed_in": "r²SCAN+U (U = 1 eV on V and 2.7 eV on Mo)", "starting_structure": "a calculated one from the Materials Project"}, "ground_state": {"method": "r²SCAN+U", "program": "our DFT code", "energy_above_hull_meV_per_atom": 13, "magnetic_order": "antiferromagnetic"}, "notes_on_the_results": {"notes": ["No polarisation is given. It would be the change from a non-polar structure that lies halfway between the crystal and a copy with its whole polarisation reversed. No such structure was found in the crystal's own cell that the atoms could reach by moving directly, without colliding, by up to 1.2 Å each and 0.56 Å as a root mean square. A non-polar structure that leads to no such copy may still lie within those distances. Routes that move the atoms far, as a large turn of a group does, or that shear the cell much, as sliding layers do, aren't tried. Nor are those in which spins turn over, or electrons hop between atoms."]}}